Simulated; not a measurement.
{"formula": "C22H20Mn2N4O12P2", "space_group": "P-1", "property": "magnetocrystalline anisotropy and orbital moments", "method": {"name": "r²SCAN with spin–orbit coupling, in the projected form, by second variation", "program": "dft", "known_error": "On insulators with first-row d³ or high-spin d⁵ ions in our tests, it missed the measured anisotropy by up to 0.35 meV per magnetic atom. On eight of those in the DFT code, second variation missed by up to 0.13 meV, which was half of that crystal's measured value, and gave the wrong sign for one with a tiny anisotropy. r²SCAN has no unique form for spins that can tilt. On 60 random magnets with small cells, in the DFT code but with older PAW data and coarser k-meshes, the spin–orbit part in its multicollinear form, which we trust less, differed from the projected form's by a median of 21%, and had the other sign for 6. In the projected form, second variation came within 10% of self-consistent runs for 56 of the 58 of those that had both."}, "notes": ["The anisotropy is for 0 K, and includes the dipolar energy.", "An element's sites are numbered as they come in the structure.", "The remaining notes are on the crystal's structure and ground state.", "Without a U, the gap in r²SCAN+rVV10 of a compound with moments on an open d shell can be several times too narrow.", "r²SCAN+rVV10 can choose the wrong magnetic order, or give one to a crystal that really has none."], "structure": {"cell": {"a": 7.841, "b": 9.284, "c": 9.383, "alpha": 94.81, "beta": 99.55, "gamma": 107.52}, "sites": [["N", "2i", 0.0543, 0.2947, 0.1304], ["N", "2i", 0.2188, 0.9338, 0.8105], ["H", "2i", 0.0874, 0.3701, 0.736], ["H", "2i", 0.1424, 0.8621, 0.2171], ["H", "2i", 0.2475, 0.7697, 0.4306], ["H", "2i", 0.2643, 0.4957, 0.2007], ["H", "2i", 0.2737, 0.0684, 0.1663], ["H", "2i", 0.2968, 0.5516, 0.9479], ["H", "2i", 0.3628, 0.04, 0.6626], ["H", "2i", 0.4141, 0.3819, 0.4006], ["H", "2i", 0.4464, 0.734, 0.1623], ["H", "2i", 0.5052, 0.2785, 0.101], ["Mn", "2i", 0.0027, 0.2577, 0.3499], ["C", "2i", 0.0495, 0.7814, 0.1272], ["C", "2i", 0.0586, 0.8052, 0.9837], ["C", "2i", 0.0704, 0.9839, 0.457], ["C", "2i", 0.0795, 0.3474, 0.8465], ["C", "2i", 0.1784, 0.4189, 0.1046], ["C", "2i", 0.1952, 0.9392, 0.9493], ["C", "2i", 0.1959, 0.4493, 0.9647], ["C", "2i", 0.2965, 0.0633, 0.0555], ["C", "2i", 0.3454, 0.0499, 0.7749], ["C", "2i", 0.4269, 0.1832, 0.0172], ["C", "2i", 0.4528, 0.1766, 0.8742], ["P", "2i", 0.2928, 0.584, 0.5393], ["O", "2i", 0.1063, 0.862, 0.4759], ["O", "2i", 0.1365, 0.0781, 0.378], ["O", "2i", 0.1583, 0.6047, 0.629], ["O", "2i", 0.253, 0.4229, 0.4621], ["O", "2i", 0.308, 0.6918, 0.4158], ["O", "2i", 0.4852, 0.6353, 0.6446]], "relaxed_in": "r²SCAN+rVV10", "starting_structure": "a measured one from the Crystallography Open Database"}, "values": {"anisotropy_constant_MJ_per_m3": 0.018, "anisotropy_energy_meV_per_magnetic_atom": 0.036, "easy_axis": "[1 0.39 0.10]", "direction_is_clear_of_the_known_error": false}, "ground_state": {"method": "r²SCAN+rVV10", "program": "dft", "energy_above_hull_meV_per_atom": 183, "magnetic_order": "antiferromagnetic"}, "notes_on_the_results": {"notes": ["In the calculated order, spins are opposed in all of the Mn–Mn pairs at 5.12 Å and in all at 5.75 Å. The real crystal's pattern can be another.", "Spin–orbit coupling is added to the collinear state by second variation. In r²SCAN the spin moments within atomic spheres are Mn ±4.12, O3 ±0.03 μB. Without spin–orbit coupling, and on a rough k-mesh, the gap is about 1.4 eV.", "The easiest direction comes out as [1 0.39 0.10]. Spins along [−0.27 1 −0.59] cost 0.0363 meV per magnetic atom more, and along [0 0.58 1], the hardest, 0.0368. The barrier between the first two is K = 0.0183 MJ/m³. K is less than semilocal functionals usually miss by in an insulator, so which direction is easier isn't settled.", "In meV per magnetic atom, the energy along [−0.27 1 −0.59] less that along [1 0.39 0.10] is made of +0.0258 from spin–orbit coupling in second variation and +0.0105 from the dipolar fields between the atoms (without a sample's shape). Half the change in each element's spin–orbit energy is N −0.0017, H +0.0000, Mn +0.0284, C −0.0005, P +0.0001, O −0.0003. That splits what two elements cause together equally between them, and would add up to the first part if second order were exact.", "Orbital moments projected on orthogonalised (Löwdin) atomic orbitals are all under 0.002 μB.", "The dipolar part is summed over the spin density of the run without spin–orbit coupling. It leaves out each atom's field on itself, taking an atom to be all the points that lie nearest to it. With touching spheres as the atoms, it would be +0.0120 meV per magnetic atom, in place of +0.0105.", "In its projected form, r²SCAN sees the spin density only along the direction that is being tested, so a tilt of the spins away from that direction has no exchange field.", "The finest k-mesh has 144 points, with a smearing of 0.05 eV. The directions are compared by their free energies at that smearing. The PAW data and the cutoff, of 594 eV, are the defaults of the DFT code."]}, "run_times": {"this_property": ["r²SCAN single point (62 atoms, 18 k-points, spin-polarised): 36 s on 8 vCPUs (Intel Xeon).", "NumPy and SciPy, dipolar sum over the spin density: 60 s on 8 vCPUs (Intel Xeon).", "r²SCAN single point with force-theorem magnetic anisotropy, continued from the converged state, 2 runs (62 atoms, 18 k-points, spin-polarised): 2.1 min and 8.5 min (144-point k-mesh for the non-self-consistent bands) on 8 vCPUs (Intel Xeon).", "Together these used 97 vCPU-minutes."]}}